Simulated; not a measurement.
{"formula": "Ta5Mo", "space_group": "P2/m", "property": "relaxed structure and formation energy", "method": {"name": "r²SCAN", "program": "dft", "known_error": "On alloys and other crystals with few anions or none in our tests, it missed measured formation enthalpies by 0.05 eV per atom and volumes by 1.5% on average. Its competing phases and elements may have used any of our builds. Put on one zero, their energies agreed within 0.13 meV per atom in nine of ten, but about one magnetic run in fifty ended in another state."}, "notes": ["A learned potential took the relaxation's first steps, and DFT finished it. No distortion of lower symmetry was looked for, except any that an order of spins or orbitals brings, so the crystal may be unstable against one.", "The values with spin–orbit coupling rest on a further run, with no atom moved. All the others leave it out.", "The hull is built from a list of measured and predicted phases of these elements, in the same method. Most of those were relaxed by a learned potential and then loosely by DFT, which in a few left the potential's cell as it was.", "In our tests the cohesive energies of 22 transition metals missed by 0.4 eV per atom on average, and a compound carries its elements' errors in proportion.", "The states at the Fermi level are averaged over about 0.1 eV.", "A label such as Ta1 counts that element's sites, in the structure's order.", "The formation energy is relative to bcc Ta and bcc Mo."], "values": {"formation_energy_eV_per_atom": -0.048, "energy_above_hull_meV_per_atom": 38, "cohesive_energy_eV_per_atom": 7.62, "band_gap_eV": 0.0, "states_at_fermi_level_per_eV_per_atom": 1.0, "unenhanced_sommerfeld_coefficient_mJ_per_K2_per_mol_of_atoms": 2.36, "density_g_per_cm3": 15.74, "volume_Å3_per_atom": 17.6, "magnetic_order": "none", "formation_energy_with_spin_orbit_eV_per_atom": -0.051, "band_gap_with_spin_orbit_eV": 0.0, "states_at_fermi_level_with_spin_orbit_per_eV_per_atom": 1.03, "dimensions_of_bonding": 3, "is_polar": false, "nearest_neighbours_Å": {"Ta–Mo": 2.79, "Ta–Ta": 2.83}, "neighbours": {"Ta1": "14 Ta (8 at 2.83 to 2.87 and 6 at 3.30 to 3.36 Å)", "Ta2": "4 Mo (2 at 2.79 and 2 at 3.31 Å) and 10 Ta at 2.83 to 3.36 Å", "Ta3": "2 Mo at 2.79 and 3.28 Å and 12 Ta at 2.83 to 3.30 Å", "Mo": "12 Ta (6 at 2.79, 2 at 3.28 and 4 at 3.31 Å) and 2 Mo at 2.87 Å"}, "lowest_mixture_of_other_formulas": [{"formula": "Ta5Mo2", "space_group": "C2/m", "share_of_atoms": 0.583, "formation_energy_eV_per_atom": -0.141, "structure_is_from": "Alexandria"}, {"formula": "Ta", "space_group": "P-42_1m", "share_of_atoms": 0.417, "formation_energy_eV_per_atom": -0.01, "lies_below_the_elements_reference": true, "structure_is_from": "the Materials Project"}], "energy_above_that_mixture_meV_per_atom": 38}, "structure": {"cell": {"a": 2.868, "b": 4.604, "c": 7.996, "beta": 90.25}, "sites": [["Ta", "1a", 0, 0, 0], ["Ta", "2m", 0.3047, 0, 0.3375], ["Ta", "2n", 0.3222, 0.5, 0.8294], ["Mo", "1f", 0, 0.5, 0.5]], "relaxed_in": "r²SCAN", "before_relaxation": {"source": "a calculated one from the Alexandria database", "space_group": "P2/m", "cell": {"a": 2.87, "b": 4.633, "c": 8.046, "beta": 90.58}, "sites": [["Ta", "1a", 0, 0, 0], ["Ta", "2m", 0.3077, 0, 0.3375], ["Ta", "2n", 0.3263, 0.5, 0.8298], ["Mo", "1f", 0, 0.5, 0.5]]}}, "notes_on_the_results": {"notes": ["Another structure of this formula, one from Alexandria in space group P4/mmm, lies 21 meV per atom below the crystal. That structure has a formation energy of −0.069 eV per atom and 17.6 Å³ per atom, and is listed with 6 atoms in its primitive cell. On its own mesh of k-points, that structure's gap is zero in r²SCAN.", "No lower state came from starting with parallel or opposed spins."]}, "run_times": {"relaxation_and_ground_state": ["The learned potential PET-MAD, first guess at the structure, which DFT may not use (6 atoms): 8 s on 4 vCPUs (AMD EPYC).", "r²SCAN single point, 18 runs (6 atoms): from 11 s (288 k-points, light settings) to 37 s (288 k-points, spin-polarised, light settings) on 4 vCPUs (Intel Xeon), summing to 6.3 min.", "r²SCAN single point, 3 runs (12 atoms, spin-polarised, light settings): from 13 s (144 k-points) to 15 s (150 k-points) on 16 vCPUs (Intel Xeon), summing to 43 s.", "r²SCAN relaxation, 2 runs (6 atoms, 5 steps): 10 s (360 k-points) and 12 s (792 k-points) on 16 vCPUs (Intel Xeon).", "r²SCAN single point with band energies (6 atoms, 420 k-points, bands at 540 k-points): 14 s on 16 vCPUs (Intel Xeon).", "r²SCAN single point with density of states (6 atoms, 200 k-points, 1,600-point k-mesh for the density of states): 8 s on 16 vCPUs (Intel Xeon).", "r²SCAN+SOC single point with density of states (6 atoms, 200 k-points, 1,600-point k-mesh for the density of states): 25 s on 16 vCPUs (Intel Xeon).", "Together these used 56 vCPU-minutes."]}}